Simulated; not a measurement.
{"formula": "La6CoBi2", "space_group": "Amm2", "property": "magnetic ground state among collinear orders", "method": {"name": "r²SCAN+rVV10", "program": "dft", "known_error": "On metals of V to Ni other than oxides and halides in our tests, it told rightly whether a magnet has a net moment or is an antiferromagnet in 82 of 96, made strong magnets' net moments 14% too large on average, and gave moments to 13 of 22 that have no magnetic order. Its competing phases and elements may have used any of our builds. Put on one zero, their energies agreed within 0.13 meV per atom in nine of ten, but about one magnetic run in fifty ended in another state."}, "notes": ["The moments are spins alone, and a site's is that within a sphere whose radius is about 0.4 of its atom's shortest bond.", "A label such as La3 counts that element's sites, in the structure's order.", "The values with spin–orbit coupling rest on a further run, with no atom moved and the spins started along c. All the others leave it out.", "The polarisation is averaged over about 0.1 eV.", "Moments that are too large can reverse the polarisation's sign, as they do in iron.", "r²SCAN puts the magnetic metals Cr, Fe and Co too low in energy beside many of their compounds, so one that has been made can seem unstable, most of all where that element is among its competing phases.", "In our tests, without rVV10, r²SCAN made most magnetic metals' net moments too large, a few by over half. A weak moment can be several times too large, and even a large one may not be real."], "caution": "Some of these results are doubtful; see the notes after them.", "structure": {"cell": {"a": 4.334, "b": 15.338, "c": 8.643}, "sites": [["La", "2a", 0, 0, 0], ["La", "2b", 0.5, 0, 0.3666], ["La", "4d", 0, 0.2085, 0.3858], ["La", "4e", 0.5, 0.1132, 0.7057], ["Co", "2a", 0, 0, 0.6129], ["Bi", "4e", 0.5, 0.166, 0.0933]], "relaxed_in": "r²SCAN+rVV10", "starting_structure": "a calculated one from the Alexandria database"}, "values": {"magnetic_order": "ferromagnetic", "kind_of_order_is_decided_in_this_method": true, "net_moment_μB_per_formula_unit": 1.3, "magnetisation_T": 0.053, "site_moments_μB": {"La3": 0.28, "La1": -0.2, "La4": -0.13, "Co": 1.15}, "spin_polarisation_at_fermi_level_percent": 29, "with_spin_orbit": {"sizes_of_spin_moments_μB": {"La": {"from": 0.01, "to": 0.28}, "Co": 1.15}, "net_spin_moment_μB_per_formula_unit": 1.37}, "without_it_on_the_same_k_points": {"sizes_of_spin_moments_μB": {"La": {"from": 0.01, "to": 0.28}, "Co": 1.15}, "net_spin_moment_μB_per_formula_unit": 1.35}, "list_of_orders": [{"order": "parallel spins", "energy_meV_per_magnetic_atom": -27}, {"order": "spins opposed in all of the Co–La pairs at 3.62 Å, none of the Co–Co pairs at 4.27 Å and none of the La–La pairs at 4.58 Å (0.9 μB on Co)", "energy_meV_per_magnetic_atom": 0}, {"order": "parallel spins on Co (0.3 μB on only 2/3 of the La)", "energy_meV_per_magnetic_atom": 0.5}]}, "ground_state": {"method": "r²SCAN+rVV10", "program": "dft", "energy_above_hull_meV_per_atom": 58}, "notes_on_the_results": {"notes": ["By their coarse meshes of k-points, the list's energies can be several meV off.", "The crystal's relaxation began in space group P-62m with 9 atoms in the primitive cell, and didn't keep that symmetry.", "This is the lowest state found from 12 collinear starts. The list's distances and energies, per Co, are from rougher runs with fewer k-points, on the structure relaxed from parallel spins. With the two compared states relaxed and with the full k-points, the best other state (spins opposed in 2/3 of the Co–La pairs at 3.62 Å, none of Co–Co at 4.27 Å and 2/3 of La–La at 4.58 Å) lies 50 meV per Co higher. The list leaves out further states, from +8.5 up."]}}